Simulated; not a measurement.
{"formula": "C6H4BF3O2", "space_group": "P-1", "property": "band gap under pressure", "method": {"name": "r²SCAN+rVV10, from cells of slightly less and more volume with the shape and atoms relaxed, at 0 K", "program": "dft", "known_error": "In our tests of r²SCAN on nine mostly stiff crystals without moments, the gap's dE/d ln V was on average 1.0 eV from the measured one and its dE/dP 7 meV per GPa, though a soft crystal's error per GPa can be many times that."}, "notes": ["Its molecules, chains or layers are only weakly bound to one another, so the modulus, and any slope per GPa, is rough.", "The remaining notes are on the crystal's structure and ground state.", "In a crystal of molecules, the gap in r²SCAN+rVV10 was typically 35 to 45% narrower than by G₀W₀ in our tests."], "values": {"gap_slope_with_pressure_meV_per_GPa": -239, "gap_slope_with_log_volume_eV": 2.91, "least_direct_gap_slope_with_log_volume_eV": 1.25, "hydrostatic_bulk_modulus_GPa": 12.2}, "structure": {"cell": {"a": 4.294, "b": 4.957, "c": 15.086, "alpha": 95.73, "beta": 91.25, "gamma": 94.22}, "sites": [["C", "2i", 0.106, 0.4052, 0.2446], ["C", "2i", 0.1246, 0.6421, 0.3905], ["C", "2i", 0.0869, 0.1828, 0.6362], ["C", "2i", 0.1026, 0.4222, 0.7863], ["C", "2i", 0.2221, 0.4344, 0.3317], ["C", "2i", 0.1954, 0.2157, 0.7241], ["H", "2i", 0.1606, 0.0237, 0.5886], ["H", "2i", 0.2398, 0.8542, 0.9146], ["H", "2i", 0.3603, 0.0791, 0.7459], ["H", "2i", 0.4754, 0.2576, 0.9691], ["B", "2i", 0.2411, 0.4477, 0.8837], ["O", "2i", 0.2712, 0.6837, 0.9397], ["O", "2i", 0.3495, 0.22, 0.9133], ["F", "2i", 0.2135, 0.2055, 0.1891], ["F", "2i", 0.2471, 0.672, 0.4735], ["F", "2i", 0.4323, 0.2715, 0.3582]], "relaxed_in": "r²SCAN+rVV10", "starting_structure": "a measured one from the Crystallography Open Database"}, "ground_state": {"method": "r²SCAN+rVV10", "program": "dft", "energy_above_hull_meV_per_atom": 377, "band_gap_eV": 3.82, "magnetic_order": "none"}, "notes_on_the_results": {"notes": ["With 2% less and more volume (steps of 0.02 in ln V), and the shape and atoms relaxed, the pressure changes by +0.27 and −0.22 GPa, which is a bulk modulus of 12.2 GPa. Each 1% of volume changes a by 0.34%, b by 0.17% and c by 0.51%, and the angles too.", "The r²SCAN+rVV10 gap changes by −60 meV when squeezed and by +57 meV when stretched, so dE/d ln V is 2.91 eV and dE/dP is −239.5 meV per GPa.", "The least direct gap changes by −24 meV when squeezed and by +25 meV when stretched, so its dE/d ln V is 1.25 eV and its dE/dP is −102.5 meV per GPa.", "The remaining notes are on the crystal's structure and ground state.", "Its volume ends 6% smaller than in the measured structure from which it began. The calculation leaves out thermal and zero-point expansion.", "Another structure of this formula, in space group P2_1/c, made of separate C₆H₄BO₂F₃ molecules whose atoms are bonded differently, lies 24 meV per atom below the crystal."]}, "run_times": {"this_property": ["r²SCAN+rVV10 relaxation in a fixed cell, 11 runs (32 atoms, 140 k-points): from 18 s (2 steps) to 76 s (8 steps) on 16 vCPUs, summing to 8.0 min.", "r²SCAN+rVV10 single point with band energies, 3 runs (32 atoms, 32 k-points, bands at 58 k-points): 8 to 11 s each on 16 vCPUs (Intel Xeon), summing to 29 s.", "Together these used 2.2 vCPU-hours."]}}